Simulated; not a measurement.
{"formula": "Ba2ZnN2", "space_group": "I4/mmm", "property": "electronic permittivity and Born charges", "method": {"name": "HSE06 perturbation theory, with the ions held, on the structure from r²SCAN", "program": "dft", "known_error": "In our tests of HSE06 on 19 crystals without moments, the electronic permittivity was typically 2% from the measured one, and at worst 35% too low."}, "notes": ["The indices and the reflectance, at normal incidence, hold well below the gap and above the vibrations, and the polarisability is by Clausius and Mossotti's relation. A single permittivity is a mean over directions, and the single index and the reflectance follow from the mean electronic permittivity. The principal indices are listed lowest first, and the birefringence is their spread.", "Tensors have x along a and y in the plane of a and b, and a Born tensor is that of the atom at its site's listed position, with a row for each direction of the field.", "The structure's stability wasn't tested in HSE06."], "caution": "Some of these results are doubtful; see the notes after them.", "structure": {"cell": {"a": 4.175, "c": 12.906}, "sites": [["Ba", "4e", 0, 0, 0.3444], ["Zn", "2a", 0, 0, 0], ["N", "4e", 0, 0, 0.1409]], "relaxed_in": "r²SCAN", "starting_structure": "a measured one from the Crystallography Open Database"}, "values": {"electronic_permittivity": 5.66, "refractive_index": 2.38, "principal_refractive_indices": [2.203, 2.203, 2.698], "birefringence": 0.494, "reflectance_below_the_gap": 0.167, "electronic_polarisability_Å3_per_formula_unit": 16.3, "electronic_permittivity_tensor": [[4.85, 0, 0], [0, 4.85, 0], [0, 0, 7.28]], "born_charges_e": [{"site": "Ba", "mean": 2.77, "tensor": [[2.59, 0, 0], [0, 2.59, 0], [0, 0, 3.14]]}, {"site": "Zn", "mean": 0.72, "tensor": [[-0.19, 0, 0], [0, -0.19, 0], [0, 0, 2.54]]}, {"site": "N", "mean": -3.13, "tensor": [[-2.49, 0, 0], [0, -2.49, 0], [0, 0, -4.41]]}]}, "ground_state": {"method": "r²SCAN", "program": "dft", "energy_above_hull_meV_per_atom": 0, "magnetic_order": "none"}, "notes_on_the_results": {"notes": ["Where the gap without exact exchange is narrow or closed, as it is here, HSE06's electronic permittivity can be far off.", "The remaining notes are on the crystal's structure and ground state.", "At its size, the gap in r²SCAN is typically 20 to 40% too narrow, by our tests, and can be under half the real one."]}, "run_times": {"this_property": ["HSE06 single point (5 atoms, 64 k-points): 1.7 min on 16 vCPUs (AMD EPYC).", "HSE06 DFPT permittivity and Born charges with their ground state (5 atoms, 64 k-points): 4.1 min on 16 vCPUs (AMD EPYC).", "HSE06 DFPT permittivity and Born charges with their ground state (5 atoms, 432 k-points, 576-point k-mesh for the field's response in a reduced basis, 3×3×3 k-mesh for the exact exchange in that response): 14 min on 32 vCPUs (AMD EPYC).", "Together these used 9.1 vCPU-hours."]}}